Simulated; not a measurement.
{"formula": "SrMgAg2", "space_group": "P6_3/mmc", "property": "electric field gradients and quadrupole couplings", "method": {"name": "r²SCAN", "program": "dft", "known_error": "In our tests on 74 crystals, 83 quadrupole couplings of various elements lay typically 10% from the measured ones, and within 25% four times in five, though small ones can be far off."}, "notes": ["The gradients are for atoms at rest. Vzz is the tensor's principal value of largest size. A coupling is the size of eQVzz/h, for the isotope's tabulated quadrupole moment Q (Stone, IAEA, INDC(NDS)-0833, 2021)."], "caution": "Some of these results are doubtful; see the notes after them.", "values": {"sites": {"Sr": {"Vzz_1e21_V_per_m2": -4.3, "asymmetry": 0.0, "isotope": "87Sr", "quadrupole_coupling_size_MHz": 31.7, "highest_NQR_line_MHz": 5.29}, "Mg": {"Vzz_1e21_V_per_m2": 2.23, "asymmetry": 0.0, "Vzz_axis": "along c", "isotope": "25Mg", "quadrupole_coupling_size_MHz": 10.7, "highest_NQR_line_MHz": 3.22}, "Ag": {"Vzz_1e21_V_per_m2": 7.33, "asymmetry": 0.0}}}, "structure": {"cell": {"a": 4.755, "c": 10.668}, "sites": [["Sr", "2c", "1/3", "2/3", 0.25], ["Mg", "2a", 0, 0, 0], ["Ag", "4f", "1/3", "2/3", 0.5524]], "relaxed_in": "r²SCAN", "starting_structure": "a calculated one from the Alexandria database"}, "ground_state": {"method": "r²SCAN", "program": "dft", "energy_above_hull_meV_per_atom": 17, "magnetic_order": "none"}, "notes_on_the_results": {"notes": ["At Sr and Ag, a coarser mesh of k-points may change the gradient by up to a quarter, or by 0.04 × 10²¹ V/m² where it is small."]}, "run_times": {"this_property": ["r²SCAN single point with electric field gradients (8 atoms, 2,312 k-points): 12 s on 16 vCPUs (AMD EPYC).", "r²SCAN single point with electric field gradients (8 atoms, 1,176 k-points): 22 s on 4 vCPUs (AMD EPYC).", "Together these used 4.7 vCPU-minutes."]}}